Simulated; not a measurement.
{"formula": "CuScSnS4", "space_group": "Imma", "property": "band gap", "method": {"name": "HSE06, without phonons or spin–orbit coupling, but for the values that name the coupling", "program": "dft", "known_error": "In our tests on 80 compounds of Cu or Ag, HSE06 missed the measured gap by 0.35 eV on average, and was usually too narrow."}, "notes": ["The change that spin–orbit coupling makes to the gap is from HSE06 made self-consistent with it."], "values": {"band_gap_eV": 0.84, "gap_type": "direct", "valence_top_at": "Γ", "conduction_bottom_at": "Γ", "least_direct_gap_eV": 0.84, "band_gap_with_spin_orbit_eV": 0.84, "least_direct_gap_with_spin_orbit_eV": 0.84}, "structure": {"cell": {"a": 7.334, "b": 7.448, "c": 10.45}, "sites": [["Cu", "4e", 0, 0.25, 0.6342], ["Sc", "4c", 0.25, 0.25, 0.25], ["Sn", "4a", 0, 0, 0], ["S", "8h", 0, 0.0084, 0.2461], ["S", "8i", 0.2463, 0.25, 0.0006]], "relaxed_in": "r²SCAN", "starting_structure": "a calculated one from the Alexandria database"}, "ground_state": {"method": "r²SCAN", "program": "dft", "energy_above_hull_meV_per_atom": 3, "band_gap_eV": 0.23, "band_gap_with_spin_orbit_eV": 0.23, "magnetic_order": "none"}, "notes_on_the_results": {"notes": ["The coupling changes the ground state's gap, and its direct gaps on average, by so little that the bands are taken not to be inverted by it."]}, "run_times": {"this_property": ["HSE06 single point with band energies, 6 runs (14 atoms): from 22 s (3×3×3 k-mesh, bands at 4 k-points) to 69 s (4×4×4 k-mesh, bands at 1 k-point) on 16 vCPUs (AMD EPYC), summing to 3.7 min.", "HSE06 single point, 3 runs (14 atoms): from 32 s (3×3×3 k-mesh) to 65 s (48 k-points) on 16 vCPUs (AMD EPYC), summing to 2.7 min.", "HSE06+SOC single point (14 atoms, 48 k-points): 2.3 min on 16 vCPUs (AMD EPYC).", "HSE06+SOC single point with band energies (14 atoms, 48 k-points, bands at 4 k-points): 4.3 min on 32 vCPUs (AMD EPYC).", "Together these used 4.6 vCPU-hours."]}}